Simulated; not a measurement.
{"formula": "ZrCoRhIn", "space_group": "F-43m", "property": "magnetocrystalline anisotropy and orbital moments", "method": {"name": "r²SCAN with spin–orbit coupling, in the projected form, by second variation, summed by tetrahedra", "program": "dft", "known_error": "On 20 ferromagnetic metals in our tests, given their measured structures and orders, it had the measured easy direction for 16 and the anisotropy constant within a factor of two for 10, but another order can reverse its sign. r²SCAN has no unique form for spins that can tilt. On 60 random magnets with small cells, in the DFT code but with smearing, older PAW data and coarser k-meshes, the spin–orbit part in its multicollinear form, which we trust less, differed from the projected form's by a median of 21%, and had the other sign for 6. In the projected form, second variation came within 10% of self-consistent runs for 56 of the 58 of those that had both."}, "notes": ["The anisotropy is for 0 K, and includes the dipolar energy. We haven't tested the orbital moments against measurements.", "The remaining notes are on the crystal's structure and ground state.", "r²SCAN can give a metal moments that are too large, or that the real one lacks, and can choose the wrong order."], "values": {"anisotropy_constant_MJ_per_m3": -0.42, "anisotropy_energy_meV_per_magnetic_atom": -0.17, "easy_plane_at_right_angles_to": "c", "direction_is_clear_of_the_k_point_error": true, "orbital_moments_μB": {"spins along c": {"Co": 0.057, "Rh": 0.02}, "spins along a": {"Co": 0.057, "Rh": 0.009}}}, "structure": {"cell": {"a": 6.399}, "sites": [["Zr", "4a", 0, 0, 0], ["Co", "4c", 0.25, 0.25, 0.25], ["Rh", "4d", 0.75, 0.75, 0.75], ["In", "4b", 0.5, 0.5, 0.5]], "relaxed_in": "r²SCAN", "starting_structure": "a calculated one from the Open Quantum Materials Database"}, "ground_state": {"method": "r²SCAN", "program": "dft", "energy_above_hull_meV_per_atom": 0, "magnetic_order": "antiferromagnetic"}, "notes_on_the_results": {"notes": ["In the calculated order, spins are opposed in 2/3 of the Co–Co pairs at 4.52 Å and in none at 6.40 Å. The real crystal's pattern can be another.", "Spin–orbit coupling is added to the collinear state by second variation. In r²SCAN the spin moments within atomic spheres are Co ±1.58, Rh ±0.15 μB.", "The spins lie in the plane at right angles to c. Along c they cost 0.170 meV per magnetic atom more, so K = −0.42 MJ/m³, to within about 0.02 from the k-points and how they are summed. The order has less symmetry than the crystal, and this is for the domain whose spins are reversed by the shortest step along [011] and kept by that along [110].", "In meV per magnetic atom, the energy along a less that along c is made of −0.163 from spin–orbit coupling in second variation with smearing, +0.000 from removing the smearing and −0.008 from the dipolar fields between the atoms (without a sample's shape). Half the change in each element's spin–orbit energy is Zr −0.003, Co −0.084, Rh −0.111, In +0.039. That splits what two elements cause together equally between them, and would add up to the first part if second order were exact.", "Orbital moments are means over a site's atoms, projected on orthogonalised (Löwdin) atomic orbitals, in second variation, and positive where parallel to the atom's spin.", "The dipolar part is summed over the spin density of the run without spin–orbit coupling. It leaves out each atom's field on itself, taking an atom to be all the points that lie nearest to it. With touching spheres as the atoms, it would be −0.007 meV per magnetic atom, in place of −0.008.", "In its projected form, r²SCAN sees the spin density only along the direction that is being tested, so a tilt of the spins away from that direction has no exchange field.", "The finest k-mesh has 2,048 points. The directions' energies are summed on it by tetrahedra, which have no smearing but converge more slowly with the k-mesh. The density, the spin and orbital moments and the elements' shares have a Gaussian smearing of 0.1 eV. The PAW data and the cutoff, of 561 eV, are the defaults of the DFT code."]}, "run_times": {"this_property": ["r²SCAN single point (8 atoms, 256 k-points, spin-polarised): 34 s on 4 vCPUs (Intel Xeon).", "NumPy and SciPy, dipolar sum over the spin density: 6 s on 4 vCPUs (Intel Xeon).", "r²SCAN single point with force-theorem magnetic anisotropy, continued from the converged state (8 atoms, 256 k-points, 2,048-point k-mesh for the non-self-consistent bands, spin-polarised): 4.5 min on 4 vCPUs (Intel Xeon).", "Together these used 21 vCPU-minutes."]}}